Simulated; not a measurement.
{"formula": "ZrTi6Mo2", "space_group": "P-3m1", "property": "Bader charges", "method": {"name": "r²SCAN, with Bader's analysis of the density", "program": "our DFT code", "known_error": "In our tests on over 100 crystals, our DFT code's and VASP's mean charges of an element differed by 0.01 e in the median, and by about 0.3 e at most, in perchlorates, where our DFT code's match a calculation with all the electrons."}, "notes": ["Sites are numbered by element in the order of the structure's list, and are given only where an element's atoms differ by 0.05 e or more.", "A Bader charge is not an oxidation state: in a salt it's usually smaller, and in an alloy it also counts how the atoms share the space.", "Our own script averages the atoms' charges, and gives any maximum of the density on a bond between two like atoms of a non-metal or metalloid to those atoms.", "Electrons between the atoms, as in an electride, count as an atom's unless the density has a maximum there."], "caution": "The crystal's structure or ground state is in some doubt; see the notes after the results.", "structure": {"cell": {"a": 4.604, "c": 8.512}, "sites": [["Zr", "1a", 0, 0, 0], ["Ti", "2c", 0, 0, 0.3419], ["Ti", "2d", "1/3", "2/3", 0.1579], ["Ti", "2d", "1/3", "2/3", 0.7718], ["Mo", "2d", "1/3", "2/3", 0.4549]], "relaxed_in": "r²SCAN", "starting_structure": "a calculated one from the Alexandria database"}, "values": {"mean_charges_e": {"Zr": 0.31, "Ti": 0.36, "Mo": -1.24}, "charges_of_unlike_sites_e": {"Ti1": 0.78, "Ti2": -0.12, "Ti3": 0.44}, "mean_basin_volumes_Å3": {"Zr": 20.8, "Ti": 15.2, "Mo": 22.2}}, "ground_state": {"method": "r²SCAN", "program": "our DFT code", "energy_above_hull_meV_per_atom": 80, "magnetic_order": "ferromagnetic", "kind_of_order_is_decided_in_this_method": false}, "notes_on_the_results": {"notes": ["The remaining notes are on the crystal's structure and ground state.", "The magnetic order is undecided, since the lowest states are too close to rank with confidence. DFT often gives a metal weak moments that the real one lacks, so this one's may not be real."]}, "run_times": {"this_property": ["Our DFT code, r²SCAN single point with Bader charges (9 atoms, 726 k-points, spin-polarised): 43 s on 16 vCPUs (AMD EPYC)."]}}